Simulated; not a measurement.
{"formula": "Sc6BiP2Se3", "space_group": "C2/m", "property": "electric field gradients and quadrupole couplings", "method": {"name": "r²SCAN", "program": "dft", "known_error": "In our tests on 74 crystals, 83 quadrupole couplings of various elements lay typically 10% from the measured ones, and within 25% four times in five, though small ones can be far off."}, "notes": ["The gradients are for atoms at rest. Vzz is the tensor's principal value of largest size. A coupling is the size of eQVzz/h, for the isotope's tabulated quadrupole moment Q (Stone, IAEA, INDC(NDS)-0833, 2021, and for Bi arXiv:2503.19488). A site's number counts its element's sites in the structure's order. The gradients are calculated with harder PAW data than usual, which can change the gradients at elements other than Bi by about a tenth.", "Spin–orbit coupling is left out, which can move the gradients at and beside Bi. In our tests it moved some heavy elements' by next to nothing, and Bi's in Bi₂Se₃ by over half."], "caution": "Some of these results are doubtful; see the notes after them.", "structure": {"cell": {"a": 17.024, "b": 3.868, "c": 7.874, "beta": 103.23}, "sites": [["Sc", "4i", 0.1747, 0, 0.5727], ["Sc", "4i", 0.1755, 0, 0.1164], ["Sc", "4i", 0.4883, 0, 0.7279], ["Bi", "2a", 0, 0, 0], ["P", "4i", 0.3313, 0, 0.6607], ["Se", "2c", 0, 0, 0.5], ["Se", "4i", 0.3371, 0, 0.1655]], "relaxed_in": "r²SCAN", "starting_structure": "a calculated one from the Alexandria database"}, "values": {"sites": {"Sc1": {"Vzz_1e21_V_per_m2": -0.39, "asymmetry": 0.93, "isotope": "45Sc", "quadrupole_coupling_size_MHz": 2.05, "highest_NQR_line_MHz": 0.399}, "Sc2": {"Vzz_1e21_V_per_m2": -0.84, "asymmetry": 0.42, "isotope": "45Sc", "quadrupole_coupling_size_MHz": 4.46, "highest_NQR_line_MHz": 0.939}, "Sc3": {"Vzz_1e21_V_per_m2": 0.72, "asymmetry": 0.03, "isotope": "45Sc", "quadrupole_coupling_size_MHz": 3.85, "highest_NQR_line_MHz": 0.824}, "Bi": {"Vzz_1e21_V_per_m2": -5.83, "asymmetry": 0.31, "Vzz_axis": "at 43° to its shortest bond (to Sc)", "isotope": "209Bi", "quadrupole_coupling_size_MHz": 59.5, "highest_NQR_line_MHz": 9.84}, "P": {"Vzz_1e21_V_per_m2": -0.54, "asymmetry": 0.32}, "Se1": {"Vzz_1e21_V_per_m2": 3.51, "asymmetry": 0.81}, "Se2": {"Vzz_1e21_V_per_m2": 2.51, "asymmetry": 0.7}}}, "ground_state": {"method": "r²SCAN", "program": "dft", "energy_above_hull_meV_per_atom": 55, "magnetic_order": "none"}, "notes_on_the_results": {"notes": ["By Löwdin's projections, Bi's p orbital along the axis of Vzz holds 1.36 electrons, and the two across it 1.34 each on average. These counts move charge from anions to cations, so they compare only between sites with like neighbours, and to about 0.03 electron. In our tests an imbalance of under 0.2 electron followed the gradient poorly.", "At Sc1, Sc2, Sc3, P, Se1 and Se2, a coarser mesh of k-points may change the gradient by up to a quarter, or by 0.04 × 10²¹ V/m² where it is small.", "Where the asymmetry is near 1, Vzz's sign and axis say little."]}, "run_times": {"this_property": ["r²SCAN single point with electric field gradients, 2 runs (12 atoms, 800 eV cutoff): 35 s (405 k-points) and 80 s (864 k-points) on 16 vCPUs (AMD EPYC).", "r²SCAN single point (12 atoms, 405 k-points): 22 s on 16 vCPUs (AMD EPYC).", "Together these used 37 vCPU-minutes."]}}